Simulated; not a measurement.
{"material": "amorphous Ta₀.₉Sc₀.₁O₂.₄ on monolayer WS₂", "family": "amorphous insulators on monolayer channels", "design": {"channel": "WS2", "host": "Ta", "guest": "Sc", "share": 0.1, "nitrogen": 0}, "what": "one periodic stack of amorphous Ta₀.₉Sc₀.₁O₂.₄ and monolayer WS₂, with two interfaces", "formula": "Sc3Ta29W12H8O81S24", "method": "A stack is periodic, with one perfect trigonal prismatic sheet of 12 formula units between the two faces of a film of the insulator. The film was melted and quenched alone by the learned potential PET-MAD, with every mass set to 25 u, and four hydrogens on each face, which extra anions balance (two H₂O in an oxide). Restraints kept it within 21 Å, the anions apart, and each hydrogen on an anion near its face. That potential, with D3's dispersion, laid the sheet on the film and set the stack's height. Then r²SCAN+rVV10 relaxed its atoms for up to about eight steps at Γ, and r²SCAN at one other k-point lined up the sheet and the film's middle by the potentials at their atoms. The insulator's edges are medians over 6 cells of the glass alone, which PET-MAD quenched and r²SCAN relaxed. They are from PBE0 with 1/ε∞ of exact exchange, in one snapshot of PET-MAD's zero-point and 300 K vibrations. The sheet is cut from the 2H crystal, as r²SCAN+rVV10 relaxes that. Its edges are the free sheet's in HSE06, each moved as spin–orbit coupling moves r²SCAN's. The code is our DFT code, but for the crystal, the spin–orbit shifts and the glass's ε∞, which are VASP's.", "check_against_measurements": {"summary": "This method failed its check, against 20 barriers for holes by photoemission on MoS₂ and WS₂ of one or more layers. A change of insulator was 1.31 eV off (root mean square), where 0.5 was allowed and predicting no change gives 1.28. The values were 1.0 eV off, and the worst, one each of TiO₂ and ZnO, 2.5 eV. Three changes of channel on silica were 0.95 eV off, against 0.57. Six conduction edges by internal photoemission were from 0.4 eV too low to 1.4 eV too high. These figures are from before hydrogen was tethered to the anions in the melt. The channel's gap, which the barrier for electrons subtracts, is unchecked, as are the density, the permittivity and the bonds.", "properties": {}}, "caveats": ["The barriers rest on the dipoles of the film's faces, which the potential and the assumed amount of hydrogen set, and the standard errors leave that out. The potential feels no long-range field, and nothing keeps a film unpolarised. So a stack's barriers are for the film's middle, between faces whose own can differ by 2 eV. An insulator that is grown on a sheet may meet it quite differently, and its screening of the sheet's gap isn't included.", "A stack has a gap if r²SCAN gives it over 0.3 eV at its one k-point. The others are averaged in, and the mean is unsound if they are the majority.", "By our own rule, a cell is partly crystallised if its cations' strongest Bragg peak is over half a perfect crystal's. Glassy ones have 0.15 to 0.4 of it, and some lie between.", "The hybrid's gaps of these glasses can miss those of real films by about 2 eV either way. Silica's is 9.9 eV against a measured 8.9 (Afanas'ev and Stesmans, 2000).", "The quick quench leaves defects in some films, such as molecules of water, or silicon with under four anions."], "this_stack": {"electron_barrier_ev": 1.196, "hole_barrier_ev": 2.285, "r2scan_gap_at_one_k_point_ev": 2.494}, "mean_of_all_stacks": {"electron_barrier_ev": 0.782, "hole_barrier_ev": 2.702, "percent_with_a_gap": 100.0}, "partly_crystallised": false, "strongest_bragg_peak_of_the_cations": 0.276, "closest_pair_across_without_hydrogen": {"atoms": "S–O", "angstrom": 3.02}, "hydrogens_on_no_anion": 0, "oxygens_with_two_or_more_hydrogens": 0, "quench_ps": 14.1, "structure_from_learned_potential": {"lattice_angstrom": [[10.97, 0.0, 0.0], [-5.485, 9.5, 0.0], [0.0, 0.0, 26.548]], "sites_fractional": [["W", 0.1622, 0.6613, 0.0554], ["S", 0.829, 0.3275, 0.997], ["S", 0.8288, 0.3284, 0.1143], ["W", 0.328, 0.9936, 0.0559], ["S", 0.9951, 0.661, 0.9963], ["S", 0.9948, 0.6614, 0.1139], ["W", 0.1622, 0.1613, 0.0552], ["S", 0.8287, 0.8279, 0.9962], ["S", 0.828, 0.8274, 0.1137], ["W", 0.3287, 0.4951, 0.0554], ["S", 0.9954, 0.1611, 0.9966], ["S", 0.9949, 0.1611, 0.1136], ["W", 0.4951, 0.8278, 0.0555], ["S", 0.1621, 0.4947, 0.9965], ["S", 0.1624, 0.4953, 0.1144], ["W", 0.4956, 0.3285, 0.0556], ["S", 0.162, 0.9944, 0.9966], ["S", 0.161, 0.9942, 0.114], ["W", 0.6616, 0.6609, 0.055], ["S", 0.3293, 0.3281, 0.9967], ["S", 0.3284, 0.328, 0.1141], ["W", 0.828, 0.9938, 0.0551], ["S", 0.4952, 0.6615, 0.9964], ["S", 0.4958, 0.6616, 0.1142], ["W", 0.6622, 0.1609, 0.0558], ["S", 0.3286, 0.8283, 0.9966], ["S", 0.3285, 0.8277, 0.1145], ["W", 0.8287, 0.4945, 0.0553], ["S", 0.4942, 0.1603, 0.9978], ["S", 0.4956, 0.1618, 0.1145], ["W", 0.9948, 0.8275, 0.0552], ["S", 0.6619, 0.4936, 0.9965], ["S", 0.6626, 0.4953, 0.1141], ["W", 0.9961, 0.3287, 0.0556], ["S", 0.6619, 0.9951, 0.9965], ["S", 0.6625, 0.9946, 0.1143], ["Ta", 0.9167, 0.6656, 0.8225], ["Ta", 0.6114, 0.3479, 0.3709], ["O", 0.4892, 0.3178, 0.3144], ["O", 0.6185, 0.3704, 0.4433], ["O", 0.4322, 0.2068, 0.5278], ["O", 0.255, 0.964, 0.4717], ["O", 0.5742, 0.7361, 0.4519], ["O", 0.1021, 0.1653, 0.8331], ["O", 0.754, 0.74, 0.2531], ["O", 0.0268, 0.8624, 0.8431], ["O", 0.616, 0.9849, 0.5576], ["O", 0.1581, 0.2263, 0.6369], ["O", 0.2027, 0.134, 0.7265], ["Ta", 0.0884, 0.4183, 0.4639], ["O", 0.8812, 0.3102, 0.5967], ["Ta", 0.3423, 0.9746, 0.4101], ["O", 0.6686, 0.5462, 0.3588], ["O", 0.7822, 0.8247, 0.3801], ["O", 0.2552, 0.5476, 0.422], ["O", 0.9083, 0.1967, 0.3105], ["Ta", 0.1991, 0.9535, 0.68], ["O", 0.0641, 0.7965, 0.2389], ["Ta", 0.6182, 0.3674, 0.5147], ["O", 0.1312, 0.0646, 0.5363], ["O", 0.6308, 0.7002, 0.7512], ["O", 0.8901, 0.0673, 0.5764], ["O", 0.8887, 0.6738, 0.7566], ["O", 0.0879, 0.5723, 0.4949], ["O", 0.5764, 0.2118, 0.7894], ["O", 0.7042, 0.2537, 0.5171], ["O", 0.1872, 0.9539, 0.3715], ["O", 0.6859, 0.08, 0.8569], ["O", 0.3656, 0.874, 0.8235], ["O", 0.402, 0.0474, 0.7052], ["Ta", 0.873, 0.3136, 0.6663], ["O", 0.0693, 0.5953, 0.3602], ["O", 0.3219, 0.1093, 0.8191], ["O", 0.4474, 0.674, 0.8361], ["O", 0.8607, 0.8328, 0.5144], ["O", 0.0885, 0.6543, 0.8299], ["O", 0.2033, 0.6098, 0.6005], ["O", 0.7629, 0.0182, 0.4829], ["O", 0.747, 0.911, 0.6763], ["O", 0.9929, 0.9975, 0.3172], ["O", 0.472, 0.6722, 0.3428], ["O", 0.9856, 0.9969, 0.2124], ["Sc", 0.9645, 0.046, 0.5017], ["O", 0.9641, 0.2544, 0.5032], ["O", 0.8979, 0.2824, 0.8053], ["O", 0.9349, 0.9485, 0.7624], ["O", 0.979, 0.3442, 0.4063], ["O", 0.9641, 0.7536, 0.4307], ["O", 0.5246, 0.4928, 0.5195], ["O", 0.9285, 0.1933, 0.6911], ["Ta", 0.9915, 0.9062, 0.3832], ["Ta", 0.57, 0.8929, 0.4937], ["O", 0.5621, 0.9726, 0.7532], ["Ta", 0.5745, 0.6211, 0.8119], ["O", 0.1847, 0.4769, 0.8458], ["O", 0.7406, 0.6702, 0.8463], ["Ta", 0.6049, 0.6644, 0.3847], ["Ta", 0.2386, 0.6321, 0.6739], ["O", 0.1643, 0.4442, 0.3261], ["O", 0.6474, 0.2666, 0.8995], ["O", 0.1742, 0.7763, 0.6719], ["O", 0.4815, 0.1471, 0.3841], ["Ta", 0.4186, 0.5393, 0.4798], ["O", 0.7492, 0.3785, 0.6937], ["Ta", 0.2767, 0.6308, 0.3534], ["O", 0.1704, 0.3522, 0.7496], ["O", 0.0921, 0.7806, 0.5447], ["Ta", 0.2785, 0.0336, 0.5431], ["Ta", 0.6375, 0.4339, 0.6577], ["Ta", 0.1015, 0.0088, 0.7941], ["O", 0.4529, 0.3567, 0.6838], ["Ta", 0.2287, 0.7095, 0.5435], ["Ta", 0.063, 0.6725, 0.2937], ["O", 0.2714, 0.0345, 0.617], ["O", 0.1957, 0.9158, 0.7598], ["O", 0.4638, 0.4874, 0.4192], ["O", 0.2656, 0.6574, 0.7493], ["O", 0.0413, 0.4836, 0.6814], ["O", 0.6338, 0.3862, 0.5922], ["O", 0.2535, 0.7207, 0.2916], ["O", 0.9514, 0.7488, 0.3235], ["Ta", 0.9357, 0.7242, 0.4999], ["Ta", 0.2685, 0.677, 0.8168], ["O", 0.6737, 0.1237, 0.6557], ["Ta", 0.7237, 0.2652, 0.8352], ["O", 0.3906, 0.6968, 0.5142], ["O", 0.8106, 0.4651, 0.8371], ["O", 0.3534, 0.8979, 0.553], ["Ta", 0.2617, 0.3125, 0.6915], ["Sc", 0.8203, 0.7863, 0.7107], ["O", 0.0235, 0.0413, 0.4295], ["O", 0.4312, 0.7989, 0.6625], ["Ta", 0.6005, 0.9509, 0.6858], ["O", 0.7718, 0.3486, 0.3506], ["O", 0.7274, 0.6232, 0.6606], ["Ta", 0.0815, 0.3141, 0.8097], ["O", 0.0072, 0.9126, 0.6681], ["O", 0.3349, 0.8106, 0.3867], ["O", 0.2337, 0.3941, 0.496], ["O", 0.4988, 0.9766, 0.456], ["Ta", 0.9477, 0.8662, 0.2638], ["O", 0.8015, 0.5437, 0.5156], ["Ta", 0.7935, 0.1586, 0.5465], ["Ta", 0.4142, 0.0232, 0.7741], ["O", 0.4765, 0.4216, 0.8036], ["Sc", 0.9552, 0.0611, 0.6444], ["Ta", 0.9637, 0.375, 0.3348], ["O", 0.9588, 0.4864, 0.2739], ["O", 0.3079, 0.5055, 0.6745], ["H", 0.4095, 0.2258, 0.3084], ["H", 0.0401, 0.0586, 0.1855], ["H", 0.7024, 0.6537, 0.2719], ["H", 0.9393, 0.1271, 0.3108], ["H", 0.603, 0.179, 0.9179], ["H", 0.3725, 0.1979, 0.8364], ["H", 0.5136, 0.3667, 0.7883], ["H", 0.6934, 0.015, 0.8346]]}, "structure_after_r2scan": {"lattice_angstrom": [[10.97, 0.0, 0.0], [-5.485, 9.5, 0.0], [0.0, 0.0, 26.548]], "sites_fractional": [["W", 0.1337, 0.6177, 0.0373], ["S", 0.8018, 0.2853, 0.9789], ["S", 0.8009, 0.2851, 0.0968], ["W", 0.2991, 0.9497, 0.0379], ["S", 0.9669, 0.6184, 0.978], ["S", 0.9674, 0.6182, 0.0965], ["W", 0.1344, 0.1178, 0.0375], ["S", 0.8004, 0.785, 0.9785], ["S", 0.8008, 0.7847, 0.0969], ["W", 0.3006, 0.4513, 0.0374], ["S", 0.9673, 0.1179, 0.9785], ["S", 0.9679, 0.1183, 0.0966], ["W", 0.4672, 0.7846, 0.0376], ["S", 0.1337, 0.4509, 0.9782], ["S", 0.1344, 0.4519, 0.0966], ["W", 0.4675, 0.2852, 0.0377], ["S", 0.1339, 0.9512, 0.9784], ["S", 0.1333, 0.951, 0.097], ["W", 0.6341, 0.6183, 0.0378], ["S", 0.301, 0.2846, 0.9782], ["S", 0.3007, 0.2849, 0.0966], ["W", 0.8003, 0.9511, 0.0378], ["S", 0.4677, 0.6181, 0.9783], ["S", 0.4669, 0.6178, 0.0967], ["W", 0.6345, 0.1177, 0.0378], ["S", 0.3006, 0.7843, 0.9782], ["S", 0.2998, 0.7835, 0.0967], ["W", 0.8005, 0.4517, 0.0375], ["S", 0.4656, 0.1158, 0.9797], ["S", 0.467, 0.1176, 0.0967], ["W", 0.9672, 0.785, 0.0376], ["S", 0.634, 0.4526, 0.9787], ["S", 0.6342, 0.4515, 0.0969], ["W", 0.9678, 0.2851, 0.0377], ["S", 0.6339, 0.9509, 0.9786], ["S", 0.6337, 0.951, 0.0969], ["Ta", 0.9515, 0.6922, 0.8321], ["Ta", 0.6159, 0.3637, 0.3776], ["O", 0.5111, 0.3546, 0.3178], ["O", 0.6048, 0.3581, 0.451], ["O", 0.428, 0.2148, 0.5377], ["O", 0.2625, 0.998, 0.472], ["O", 0.5618, 0.7435, 0.4588], ["O", 0.1374, 0.1904, 0.8393], ["O", 0.7319, 0.7236, 0.2669], ["O", 0.0631, 0.8913, 0.8498], ["O", 0.6009, 0.9798, 0.5703], ["O", 0.1829, 0.2355, 0.6407], ["O", 0.2255, 0.1499, 0.7306], ["Ta", 0.0764, 0.4082, 0.4702], ["O", 0.9132, 0.3391, 0.5999], ["Ta", 0.345, 0.9922, 0.4115], ["O", 0.6773, 0.5635, 0.3734], ["O", 0.7806, 0.8395, 0.3871], ["O", 0.2475, 0.5527, 0.4292], ["O", 0.9068, 0.2034, 0.3132], ["Ta", 0.2209, 0.9706, 0.6851], ["O", 0.0416, 0.7878, 0.244], ["Ta", 0.614, 0.3732, 0.5219], ["O", 0.1223, 0.0649, 0.542], ["O", 0.6616, 0.7217, 0.762], ["O", 0.8927, 0.0744, 0.5841], ["O", 0.9214, 0.6968, 0.7664], ["O", 0.0781, 0.5647, 0.5022], ["O", 0.6194, 0.236, 0.7853], ["O", 0.6968, 0.2576, 0.5323], ["O", 0.1867, 0.9734, 0.3745], ["O", 0.7143, 0.1215, 0.8718], ["O", 0.4081, 0.9043, 0.8233], ["O", 0.4267, 0.0721, 0.7049], ["Ta", 0.8992, 0.3343, 0.6685], ["O", 0.0616, 0.5965, 0.3667], ["O", 0.3639, 0.1411, 0.8203], ["O", 0.48, 0.7027, 0.8452], ["O", 0.8527, 0.8383, 0.5197], ["O", 0.1286, 0.6881, 0.8376], ["O", 0.2092, 0.636, 0.608], ["O", 0.7429, 0.0203, 0.4981], ["O", 0.7667, 0.9232, 0.6813], ["O", 0.981, 0.9995, 0.3204], ["O", 0.4685, 0.6848, 0.3506], ["O", 0.9399, 0.9733, 0.2157], ["Sc", 0.9514, 0.0528, 0.5076], ["O", 0.9484, 0.2537, 0.5108], ["O", 0.9211, 0.2937, 0.8121], ["O", 0.9673, 0.9745, 0.7694], ["O", 0.9781, 0.3388, 0.4105], ["O", 0.9686, 0.7713, 0.4357], ["O", 0.5171, 0.494, 0.5238], ["O", 0.9481, 0.2085, 0.6937], ["Ta", 0.9921, 0.9227, 0.3874], ["Ta", 0.5434, 0.8973, 0.5031], ["O", 0.5913, 0.9977, 0.7484], ["Ta", 0.6058, 0.6453, 0.823], ["O", 0.2152, 0.501, 0.8488], ["O", 0.7743, 0.6912, 0.8557], ["Ta", 0.6038, 0.6816, 0.3928], ["Ta", 0.258, 0.6496, 0.6805], ["O", 0.1634, 0.4525, 0.3319], ["O", 0.6109, 0.283, 0.886], ["O", 0.194, 0.7915, 0.6844], ["O", 0.4811, 0.1589, 0.3814], ["Ta", 0.4085, 0.5382, 0.484], ["O", 0.7641, 0.3837, 0.6953], ["Ta", 0.2718, 0.6372, 0.3612], ["O", 0.1879, 0.3639, 0.7535], ["O", 0.0973, 0.7955, 0.5455], ["Ta", 0.2724, 0.0374, 0.5446], ["Ta", 0.6571, 0.4534, 0.6645], ["Ta", 0.1358, 0.036, 0.8002], ["O", 0.4754, 0.3786, 0.6932], ["Ta", 0.2188, 0.7074, 0.546], ["Ta", 0.0573, 0.6762, 0.3], ["O", 0.2781, 0.0193, 0.6179], ["O", 0.2291, 0.9417, 0.7652], ["O", 0.4597, 0.4948, 0.4236], ["O", 0.2942, 0.6735, 0.7554], ["O", 0.0622, 0.5019, 0.6888], ["O", 0.6434, 0.4162, 0.5977], ["O", 0.2468, 0.7254, 0.2984], ["O", 0.9507, 0.7575, 0.3313], ["Ta", 0.9316, 0.7346, 0.5035], ["Ta", 0.3042, 0.7041, 0.8227], ["O", 0.7047, 0.1391, 0.6463], ["Ta", 0.7475, 0.2928, 0.8383], ["O", 0.379, 0.689, 0.521], ["O", 0.8521, 0.49, 0.847], ["O", 0.3591, 0.8989, 0.5401], ["Ta", 0.2815, 0.3288, 0.6958], ["Sc", 0.8467, 0.8076, 0.7204], ["O", 0.0167, 0.0534, 0.4353], ["O", 0.4501, 0.8097, 0.6654], ["Ta", 0.6226, 0.967, 0.6825], ["O", 0.7757, 0.3623, 0.3585], ["O", 0.7559, 0.6417, 0.6716], ["Ta", 0.108, 0.3341, 0.8154], ["O", 0.0282, 0.9286, 0.6745], ["O", 0.3193, 0.8162, 0.3933], ["O", 0.2246, 0.3827, 0.4975], ["O", 0.5027, 0.9911, 0.4568], ["Ta", 0.9256, 0.8565, 0.2696], ["O", 0.7963, 0.5513, 0.5144], ["Ta", 0.7782, 0.1552, 0.5619], ["Ta", 0.4474, 0.05, 0.7744], ["O", 0.502, 0.448, 0.8122], ["Sc", 0.9767, 0.0748, 0.649], ["Ta", 0.9622, 0.3796, 0.3398], ["O", 0.9573, 0.4896, 0.2796], ["O", 0.3215, 0.5177, 0.6771], ["H", 0.4317, 0.2665, 0.3077], ["H", 0.978, 0.0554, 0.1948], ["H", 0.686, 0.6314, 0.2823], ["H", 0.9323, 0.1295, 0.3143], ["H", 0.5617, 0.2018, 0.9077], ["H", 0.4183, 0.2188, 0.843], ["H", 0.5273, 0.389, 0.7928], ["H", 0.747, 0.0654, 0.8548]]}, "definitions": "The barrier for holes is the channel's valence edge less the insulator's, and that for electrons is the insulator's conduction edge less the channel's. By our own rule, the glass's valence edge passes over one filled level for every 20 anions, which in oxides usually puts it 0.2 to 0.7 eV under the highest, and with nitrogen can put it further. Its conduction edge passes over up to as many empty levels that are spread over fewer than ten atoms.", "run_times": ["r²SCAN and HSE06 on the channel in our DFT code, 2 runs (3 to 12 atoms): 22 to 28 s each on 16 vCPUs (AMD EPYC, Intel Xeon).", "melt, quench and vibrations of the glass with PET-MAD, 6 runs (102 atoms): 1,667 to 2,326 s each on 4 vCPUs (AMD EPYC).", "r²SCAN relaxation of the glass in our DFT code, 6 runs (102 atoms): 134 to 610 s each on 16 vCPUs (AMD EPYC, Intel Xeon).", "levels of the glass in our DFT code, once with HSE06 and twice with dielectric-dependent PBE0, 6 runs (102 atoms): 219 to 523 s each on 16 vCPUs (AMD EPYC, Intel Xeon).", "melt and quench of the film with PET-MAD, 16 runs (121 atoms): 1,872 to 2,459 s each on 4 vCPUs (AMD EPYC).", "relaxation of the sheet on the film with PET-MAD and D3, 16 runs (157 atoms): 323 to 616 s each on 4 vCPUs (AMD EPYC).", "r²SCAN+rVV10 relaxation of the stack in our DFT code, 16 runs (157 atoms): 62 to 310 s each on 16 vCPUs (AMD EPYC, Intel Xeon)."]}